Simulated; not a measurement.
{"formula": "HfTe5", "space_group": "Cm", "property": "orbital make-up of the electronic states", "method": {"name": "r²SCAN+rVV10, with Löwdin's projections of the states", "program": "our DFT code", "known_error": "In our tests on 61 crystals, our DFT code and VASP agreed within 0.05 eV on a centre and 1 point on a share nine times in ten, but another choice of orbitals often changes a share by 10 to 60% of itself, and typically moves a centre by 0.1 eV, or by 0.3 for an early metal's d and 0.7 for a metal's p."}, "notes": ["Our DFT code projects the states on free atoms' orbitals, made orthogonal by Löwdin's method, and our own script averages over energy, so counts and shares are approximate.", "A shell's centre is the mean energy of the middle 80% of its filled states, over all its element's atoms, and its marks are the means around their 10% and 90% points. Its count includes its share of the bonds, so a formally empty shell has one too.", "Energies are from the valence-band top, and states are counted down to −17 eV. A shell may have gaps between its marks, so its centre is a mean and needn't be a level. Weight in a distant band can pull a mark far out, and the centre too.", "The shares of the highest filled and the lowest empty state are means over any states that are degenerate with them. Those within 0.3 eV can differ, since a flatter band nearby can outweigh that state.", "The rest of the states lies in shells that aren't named, such as most elements' outer s, or in no orbital, as between the atoms. Most metals' empty p shells aren't projected on, so their neighbours' counts and shares take in part of that weight.", "These states are calculated without spin–orbit coupling, which would split Hf 5d and Te 5p, and could mix or swap the make-up of the band edges.", "The remaining notes are on the crystal's structure and ground state.", "With spin–orbit coupling a gap in r²SCAN+rVV10 is usually too narrow, so it needn't be nearer the real one than the gap without."], "caution": "The crystal's structure or ground state is in some doubt; see the notes after the results.", "structure": {"cell": {"a": 13.874, "b": 3.976, "c": 8.917, "beta": 127.69}, "sites": [["Hf", "2a", 0, 0, 0], ["Te", "2a", 0.0571, 0, 0.7318], ["Te", "2a", 0.3647, 0, 0.6854], ["Te", "2a", 0.5145, 0, 0.259], ["Te", "2a", 0.695, 0, 0.1925], ["Te", "2a", 0.7539, 0, 0.9136]], "relaxed_in": "r²SCAN+rVV10", "starting_structure": "a calculated one from the Alexandria database"}, "values": {"filled_shells": {"Hf 5d": {"electrons_per_atom": 3.0, "centre_eV": null, "lower_mark_eV": null, "upper_mark_eV": -1.0}, "Te 5s": {"electrons_per_atom": 1.9, "centre_eV": -11.28, "lower_mark_eV": -13.2, "upper_mark_eV": -7.0}, "Te 5p": {"electrons_per_atom": 4.1, "centre_eV": -2.96, "lower_mark_eV": -5.9, "upper_mark_eV": -0.9}}, "shares_within_0.3_eV_of_the_valence_band_top_percent": {"Te 5p": 84, "Hf 5d": 8, "Te 5s": 5, "the rest": 3}, "shares_within_0.3_eV_of_the_conduction_band_bottom_percent": {"Te 5p": 73, "Hf 5d": 17, "Te 5s": 5, "the rest": 4}, "shares_of_the_highest_filled_state_percent": {"Te 5p": 81, "Hf 5d": 10, "Te 5s": 6, "the rest": 3}, "shares_of_the_lowest_empty_state_percent": {"Te 5p": 56, "Hf 5d": 29, "Te 5s": 11, "the rest": 4}}, "ground_state": {"method": "r²SCAN+rVV10", "program": "our DFT code", "energy_above_hull_meV_per_atom": 40, "magnetic_order": "none"}, "notes_on_the_results": {"notes": ["Part of Hf 5d lies far down, among the s bands, which pull its lower mark down to −9.3 eV, and can pull its centre too, which comes out at −2.97 eV, so neither is given as a value.", "The remaining notes are on the crystal's structure and ground state.", "The crystal lies 40 meV per atom above another structure of this formula, a measured one (COD 1527386) in space group Cmcm.", "In r²SCAN+rVV10, a gap as narrow as this crystal's is often half the real one, or less."]}, "run_times": {"this_property": ["Our DFT code, r²SCAN+rVV10 single point with density of states (6 atoms, 8×8×8 k-mesh, 15×15×15 k-mesh for the density of states): 97 s on 16 vCPUs (AMD EPYC)."]}}